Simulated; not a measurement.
{"formula": "CaCO3", "space_group": "R-3c", "property": "Seebeck coefficient against doping and temperature", "of": {"carriers": "electrons"}, "method": {"name": "Boltzmann equation at a constant relaxation time, on HSE06's bands with spin–orbit coupling, as our own script fitted them to its levels and r²SCAN's", "program": "The DFT code and BoltzTraP2 26.3.1", "known_error": "In our only tests with gaps over 1 eV in r²SCAN, on three oxides and TiCoSb, whose gaps reach 2.2 eV, it fell short of all 14 measured coefficients, typically by a third."}, "notes": ["BoltzTraP2 interpolated the bands from 155 k-points that symmetry leaves distinct, and misses further points near the edges by about 2 meV.", "Each mass is that of one parabolic band with as many electrons and the same conductivity or Seebeck coefficient.", "The values without an axis are for grains of all orientations side by side.", "While one sign of carrier conducts, the coefficient depends on how the relaxation time changes with energy, and not on its length. The second set of values has scattering in proportion to the density of states, which in doped crystals missed measurements by more, nearly always falling short, and sometimes had the wrong sign.", "Doping only moves the Fermi level in the static crystal's bands, which is crude at 10²¹ per cm³. Phonon drag and polarons are left out, and whether the crystal can be so doped or so heated isn't calculated.", "The remaining notes are on the crystal's structure and ground state.", "The gap in r²SCAN is typically 20 to 30% too narrow, by our tests."], "caution": "Some of these results are doubtful; see the notes after them.", "structure": {"cell": {"a": 5.003, "c": 16.966}, "sites": [["Ca", "6b", 0, 0, 0], ["C", "6a", 0, 0, 0.25], ["O", "18e", 0.2571, 0, 0.25]], "relaxed_in": "r²SCAN", "starting_structure": "a calculated one from the Materials Project"}, "values": {"net_doping_per_cm3": [1e+18, 1e+19, 1e+20, 1e+21], "seebeck_coefficient_microvolt_per_K": {"300 K": [-624, -426, -236, -101], "600 K": [-742, -544, -348, -175], "900 K": [-802, -603, -406, -217]}, "seebeck_coefficient_with_scattering_by_density_of_states_microvolt_per_K": {"300 K": [-558, -361, -174, -27], "600 K": [-655, -457, -262, -91], "900 K": [-722, -524, -327, -147]}, "seebeck_coefficient_by_axis_microvolt_per_K": {"a": {"300 K": [-622, -424, -233, -96], "600 K": [-738, -540, -346, -174], "900 K": [-802, -604, -407, -220]}, "c": {"300 K": [-628, -431, -243, -110], "600 K": [-748, -550, -354, -176], "900 K": [-800, -602, -405, -213]}}, "conductivity_over_relaxation_time_1e18_per_ohm_m_s": {"300 K": [0.016, 0.16, 1.6, 14], "600 K": [0.014, 0.14, 1.4, 12], "900 K": [0.012, 0.12, 1.1, 11]}, "conductivity_over_relaxation_time_by_axis_1e18_per_ohm_m_s": {"a": {"300 K": [0.017, 0.17, 1.6, 14], "600 K": [0.014, 0.14, 1.4, 12], "900 K": [0.011, 0.11, 1.1, 11]}, "c": {"300 K": [0.015, 0.15, 1.5, 15], "600 K": [0.014, 0.14, 1.4, 13], "900 K": [0.012, 0.12, 1.2, 11]}}, "fermi_level_above_the_conduction_band_bottom_eV": {"300 K": [-0.12, -0.06, 0.0, 0.11], "600 K": [-0.31, -0.19, -0.07, 0.08], "900 K": [-0.53, -0.35, -0.17, 0.03]}, "conductivity_mass_in_electron_masses": {"300 K": [1.7, 1.7, 1.8, 2.0], "600 K": [2.0, 2.1, 2.1, 2.3], "900 K": [2.4, 2.4, 2.5, 2.6]}, "seebeck_mass_in_electron_masses": {"300 K": [2.7, 2.7, 2.8, 3.6], "600 K": [3.4, 3.4, 3.5, 3.8], "900 K": [3.6, 3.6, 3.6, 3.7]}, "highest_power_factor_over_relaxation_time_1e10_W_per_m_K2_s": {"300 K": 14, "600 K": 38, "900 K": 50}, "doping_at_that_power_factor_per_cm3": {"300 K": 1e+21, "600 K": 1e+21, "900 K": 1e+21}, "seebeck_coefficient_at_that_power_factor_microvolt_per_K": {"300 K": -101, "600 K": -175, "900 K": -217}, "gap_of_these_bands_eV": 7.13}, "ground_state": {"method": "r²SCAN", "program": "dft", "energy_above_hull_meV_per_atom": 0, "magnetic_order": "none"}, "notes_on_the_results": {"notes": ["The bands are r²SCAN's, corrected by a fit to HSE06's own levels at 55 k-points. Near the edges the fit misses a point that is left out of it by about 4 meV, on average.", "The bands have a gap of 7.13 eV, against a gap of 5.80 eV in r²SCAN with spin–orbit coupling.", "Within 0.3 eV of their bottom, the conduction bands have minima at a point near k = (0, 0, 1) (2 valleys). Here k is in the reciprocal axes of the conventional cell. Valleys with a barrier of under 15 meV between them count as one.", "The highest power factor is sought among the dopings of 10¹⁷ to 10²¹ per cm³ that give the coefficient the carriers' own sign, and leave the Fermi level within 0.5 eV of the gap. At 300, 600 and 900 K it is still rising at one of those limits.", "The remaining notes are on the crystal's structure and ground state.", "The crystal's relaxation began in space group P2_1/c with 20 atoms in the primitive cell, and ended within 0.03 Å of the higher symmetry of space group R-3c."]}, "run_times": {"this_property": ["r²SCAN+SOC single point with band energies, 2 runs (10 atoms, 108 k-points): 10 s (bands at 40 k-points) and 21 s (bands at 155 k-points) on 16 vCPUs (AMD EPYC).", "r²SCAN+SOC single point with band energies, 3 runs (10 atoms, 108 k-points): from 9 s (bands at 4 k-points) to 11 s (bands at 10 k-points) on 4 vCPUs (AMD EPYC), summing to 30 s.", "Gaussian-process model of a hybrid's correction to the bands, 3 runs: 1 s each on 4 vCPUs (AMD EPYC), summing to 3 s.", "HSE06+SOC single point with band energies, 2 runs (10 atoms, 50 k-points, light settings): 61 s (bands at 20 k-points) and 66 s (bands at 25 k-points) on 16 vCPUs (AMD EPYC).", "BoltzTraP2, band interpolation and Boltzmann transport (10 atoms, 8 bands, 155 irreducible k-points): 6 s on 4 vCPUs (AMD EPYC).", "BoltzTraP2, band interpolation and search for valleys (10 atoms, 8 bands, 155 irreducible k-points): 3 s on 4 vCPUs (AMD EPYC).", "Together these used 45 vCPU-minutes."]}}